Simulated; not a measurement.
{"formula": "Hg2InBi5", "space_group": "Cm", "property": "orbital make-up of the electronic states", "method": {"name": "r²SCAN+rVV10, with Löwdin's projections of the states", "program": "our DFT code", "known_error": "In our tests on 61 crystals, our DFT code and VASP agreed within 0.05 eV on a centre and 1 point on a share nine times in ten, but another choice of orbitals often changes a share by 10 to 60% of itself, and typically moves a centre by 0.1 eV, or by 0.3 for an early metal's d and 0.7 for a metal's p."}, "notes": ["Our DFT code projects the states on free atoms' orbitals, made orthogonal by Löwdin's method, and our own script averages over energy, so counts and shares are approximate.", "A shell's centre is the mean energy of the middle 80% of its filled states, over all its element's atoms, and its marks are the means around their 10% and 90% points. Its count includes its share of the bonds, so a formally empty shell has one too.", "Energies are from the Fermi level, and states are counted down to −17 eV. A shell may have gaps between its marks, so its centre is a mean and needn't be a level. Weight in a distant band can pull a mark far out, and the centre too.", "Densities of states are of both spins, and are converged to about 5%, except beside narrow peaks and in dips. Those at the Fermi level are averaged over about 0.1 eV, so beside a steep edge they take in its tail.", "The rest of the states lies in shells that aren't named, such as most elements' outer s, or in no orbital, as between the atoms. Most metals' empty p shells aren't projected on, so their neighbours' counts and shares take in part of that weight.", "These states are calculated without spin–orbit coupling, which would split Bi 6p, Hg 5d and In 5p."], "values": {"filled_shells": {"Hg 5d": {"electrons_per_atom": 9.9, "centre_eV": -7.13, "lower_mark_eV": -7.4, "upper_mark_eV": -6.9}, "In 5s": {"electrons_per_atom": 1.5, "centre_eV": -4.75, "lower_mark_eV": -8.1, "upper_mark_eV": -1.1}, "In 5p": {"electrons_per_atom": 1.8, "centre_eV": null, "lower_mark_eV": null, "upper_mark_eV": -0.5}, "Bi 6s": {"electrons_per_atom": 1.9, "centre_eV": -10.87, "lower_mark_eV": -12.6, "upper_mark_eV": -6.1}, "Bi 6p": {"electrons_per_atom": 3.2, "centre_eV": -2.72, "lower_mark_eV": -7.1, "upper_mark_eV": -0.6}}, "states_at_the_fermi_level_per_eV_per_atom": 0.37, "mean_states_per_eV_per_atom_in_ranges_from_the_fermi_level": {"−1.5 to 0 eV": 0.52, "−0.3 to 0 eV": 0.47, "0 to 0.3 eV": 0.42, "0 to 1.5 eV": 0.48}, "shares_at_the_fermi_level_percent": {"Bi 6p": 69, "In 5p": 10, "Bi 6s": 5, "In 5s": 3, "Hg 5d": 1, "the rest": 13}, "states_at_the_fermi_level_per_eV_per_atom_of_its_element": {"Hg 5d": 0.018, "In 5s": 0.093, "In 5p": 0.29, "Bi 6s": 0.028, "Bi 6p": 0.41}}, "structure": {"cell": {"a": 9.589, "b": 8.784, "c": 7.153, "beta": 126.98}, "sites": [["Hg", "2a", 0, 0, 0], ["Hg", "2a", 0.4959, 0, 0.4869], ["In", "2a", 0.0993, 0, 0.4683], ["Bi", "2a", 0.4136, 0, -0.0037], ["Bi", "4b", 0.1934, 0.2801, 0.9496], ["Bi", "4b", 0.3131, 0.3159, 0.4768]], "relaxed_in": "r²SCAN+rVV10", "starting_structure": "a calculated one from the Alexandria database"}, "ground_state": {"method": "r²SCAN+rVV10", "program": "our DFT code", "energy_above_hull_meV_per_atom": 106, "magnetic_order": "none"}, "notes_on_the_results": {"notes": ["Part of In 5p lies far down, among the s bands, which pull its lower mark down to −11.7 eV, and can pull its centre too, which comes out at −3.78 eV, so neither is given as a value.", "Within 1.5 eV of the Fermi level the density of states, per eV and atom and averaged over about 0.1 eV, is highest (0.65) at the upper end of that range. Within 1.5 eV of the Fermi level it is lowest (0.31) at +0.65 eV."]}, "run_times": {"this_property": ["Our DFT code, r²SCAN+rVV10 single point with density of states (8 atoms, 6×6×6 k-mesh, 12×12×12 k-mesh for the density of states): 8.3 min on 4 vCPUs (AMD EPYC 7R13)."]}}